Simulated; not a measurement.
{"formula": "V2Mo2Al", "space_group": "C2/m", "property": "magnetic ground state among collinear orders", "method": {"name": "r²SCAN", "program": "dft", "known_error": "On metals of V to Ni other than oxides and halides in our tests, it told rightly whether a magnet has a net moment or is an antiferromagnet in 82 of 96, made strong magnets' net moments 14% too large on average, and gave moments to 13 of 22 that have no magnetic order. Its competing phases and elements may have used any of our builds. Put on one zero, their energies agreed within 0.13 meV per atom in nine of ten, but about one magnetic run in fifty ended in another state."}, "notes": ["The moments are spins alone, and a site's is that within a sphere whose radius is about 0.4 of its atom's shortest bond.", "A label such as V1 counts that element's sites, in the structure's order.", "Plain r²SCAN's moments in the antiferromagnetic metals that we tested were about right where the measured ones are large, but 1 to 2 μB too high where those are about 2 μB or less. Plain r²SCAN also gives moments, small or large, to many metals that have no magnetic order."], "caution": "Some of these results are doubtful; see the notes after them.", "structure": {"cell": {"a": 9.177, "b": 4.339, "c": 7.617, "beta": 106.61}, "sites": [["V", "4i", 0.0617, 0, 0.3492], ["V", "4i", 0.1424, 0, 0.0439], ["Mo", "4i", 0.3565, 0, 0.4521], ["Mo", "4i", 0.4386, 0, 0.144], ["Al", "4i", 0.2506, 0, 0.7528]], "relaxed_in": "r²SCAN", "starting_structure": "a calculated one from the Alexandria database"}, "values": {"magnetic_order": "antiferromagnetic", "kind_of_order_is_decided_in_this_method": false, "net_moment_μB_per_formula_unit": 0.0, "site_moments_μB": {"V1": [0.15, -0.15], "V2": [0.38, -0.38], "Mo1": [0.04, -0.04]}, "list_of_orders": [{"order": "spins opposed in all of the V2–V2 pairs at 2.51 Å (0.3 μB on only half of the V)", "energy_meV_per_magnetic_atom": -0.5}, {"order": "no moments", "energy_meV_per_magnetic_atom": 0}]}, "ground_state": {"method": "r²SCAN", "program": "dft", "energy_above_hull_meV_per_atom": 85}, "notes_on_the_results": {"notes": ["By their coarse meshes of k-points, the list's energies can be several meV off.", "The magnetic order is undecided, since the lowest states are too close to rank with confidence. The values are for one of them. Spins are opposed in all of the V2–V2 pairs at 2.51 Å and in all at 3.13 Å. The spins form alternating (100) layers, 1.9 to 2.5 Å apart. DFT often gives a metal weak moments that the real one lacks, so this one's may not be real.", "This is the lowest state found from 15 collinear starts. The list's distances and energies, per magnetic atom, are from rougher runs with fewer k-points, on the structure relaxed from parallel spins. The order that ends lowest has all of V2–V2 at 2.51 Å and all of V1–V2 at 2.63 Å opposed. With the full k-points, and relaxed only where that promised a gain, this state lies 0.9 meV per magnetic atom below the state without moments. Relaxing this order promised next to no gain, so its structure is the one to which the parallel start relaxed. The atoms that count as magnetic here are half of the V."]}}